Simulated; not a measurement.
{"formula": "Sc2RhZn", "space_group": "Pmma", "property": "relaxed structure and formation energy", "method": {"name": "r²SCAN", "program": "dft", "known_error": "On alloys and other crystals with few anions or none in our tests, it missed measured formation enthalpies by 0.05 eV per atom and volumes by 1.5% on average. Its competing phases and elements may have used any of our builds. Put on one zero, their energies agreed within 0.13 meV per atom in nine of ten, but about one magnetic run in fifty ended in another state."}, "notes": ["A learned potential took the relaxation's first steps, and DFT finished it. No distortion of lower symmetry was looked for, except any that an order of spins or orbitals brings, so the crystal may be unstable against one.", "The hull is built from a list of measured and predicted phases of these elements, in the same method. Most of those were relaxed by a learned potential and then loosely by DFT, which in a few left the potential's cell as it was.", "In our tests the cohesive energies of 22 transition metals missed by 0.4 eV per atom on average, and a compound carries its elements' errors in proportion.", "The states at the Fermi level are averaged over about 0.1 eV.", "A label such as Sc1 counts that element's sites, in the structure's order.", "The formation energy is relative to hcp Sc (ferromagnetic in r²SCAN, unlike the real metal; the moments lower that metal by about 40 meV per Sc atom), fcc Rh and hcp Zn."], "caution": "Some of these results are doubtful; see the notes after them.", "structure": {"cell": {"a": 4.626, "b": 3.289, "c": 9.183}, "sites": [["Sc", "2e", 0.25, 0, 0.1175], ["Sc", "2e", 0.25, 0, 0.6334], ["Rh", "2f", 0.25, 0.5, 0.8732], ["Zn", "2f", 0.25, 0.5, 0.374]], "relaxed_in": "r²SCAN", "before_relaxation": {"source": "a guess, made by putting other elements into another crystal's structure, and relaxing or resizing it with learned potentials", "space_group": "Pmma", "cell": {"a": 4.666, "b": 3.265, "c": 9.183}, "sites": [["Sc", "2e", 0.25, 0, 0.1148], ["Sc", "2e", 0.25, 0, 0.6337], ["Rh", "2f", 0.25, 0.5, 0.873], ["Zn", "2f", 0.25, 0.5, 0.3713]]}}, "values": {"formation_energy_eV_per_atom": -0.732, "energy_above_hull_meV_per_atom": 10, "cohesive_energy_eV_per_atom": 4.47, "band_gap_eV": 0.0, "states_at_fermi_level_per_eV_per_atom": 0.53, "unenhanced_sommerfeld_coefficient_mJ_per_K2_per_mol_of_atoms": 1.24, "density_g_per_cm3": 6.14, "volume_Å3_per_atom": 17.47, "magnetic_order": "none", "dimensions_of_bonding": 3, "is_polar": false, "nearest_neighbours_Å": {"Sc–Rh": 2.75, "Sc–Zn": 2.84}, "neighbours": {"Sc1": "6 Rh (2 at 2.78 and 4 at 2.84 Å), 2 Zn at 2.87 Å and 6 Sc (2 at 3.16, 2 at 3.25 and 2 at 3.29 Å)", "Sc2": "2 Rh at 2.75 Å, 6 Zn (4 at 2.84 and 2 at 2.89 Å) and 6 Sc (2 at 3.25, 2 at 3.29 and 2 at 3.37 Å)", "Rh": "8 Sc (2 at 2.75, 2 at 2.78 and 4 at 2.84 Å), 2 Zn at 3.24 Å and 4 Rh (2 at 3.28 and 2 at 3.29 Å)", "Zn": "8 Sc (4 at 2.84, 2 at 2.87 and 2 at 2.89 Å), 2 Rh at 3.24 Å and 4 Zn (2 at 3.27 and 2 at 3.29 Å)"}, "lowest_mixture_of_other_formulas": [{"formula": "Sc6RhZn5", "space_group": "Cmmm", "share_of_atoms": 0.6, "formation_energy_eV_per_atom": -0.519, "structure_is_from": "Alexandria"}, {"formula": "ScRh", "space_group": "Pm-3m", "share_of_atoms": 0.4, "formation_energy_eV_per_atom": -1.075, "structure_is_from": "the Materials Project"}], "energy_above_that_mixture_meV_per_atom": 10}, "notes_on_the_results": {"notes": ["Learned potentials relaxed some other structures of this formula and put them higher, and DFT didn't calculate them, so one may still be lower. The nearest is in space group Fm-3m, and is estimated to lie about 30 meV per atom higher.", "The relaxed crystal is itself among the listed phases, one built by analogy with a form of Sc₂RhCu.", "No lower state came from starting with parallel or opposed spins."]}, "run_times": {"relaxation_and_ground_state": ["The learned potential PET-MAD, first guess at the structure, which DFT may not use (8 atoms): 9 s on 4 vCPUs (Intel Xeon).", "r²SCAN single point, 10 runs (8 atoms): from 10 s (240 k-points, light settings) to 22 s (240 k-points, spin-polarised, light settings) on 4 vCPUs (AMD EPYC), summing to 2.5 min.", "r²SCAN single point, 4 runs (16 atoms, spin-polarised, light settings): from 10 s (120 k-points) to 17 s (126 k-points) on 16 vCPUs (AMD EPYC), summing to 55 s.", "r²SCAN relaxation (8 atoms, 270 k-points, 7 steps): 9 s on 16 vCPUs (AMD EPYC).", "r²SCAN single point with band energies (8 atoms, 288 k-points, bands at 269 k-points): 9 s on 16 vCPUs (AMD EPYC).", "Together these used 30 vCPU-minutes."]}}